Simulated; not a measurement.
{"formula": "Ge", "space_group": "Fd-3m", "property": "point defect", "of": {"defect": "Sb on Ge's site"}, "method": {"name": "r²SCAN supercell at one k-point, searched from several starting structures in PBEsol, corrected for its size, and set against HSE06's band edges, with the energies of the states that are stable or nearly so from a larger supercell of 128 atoms", "program": "VASP 6.6.1, with our DFT code for the band edges and the permittivity, and pydefect 0.10.1 for the correction", "known_error": "Twenty donors' levels were 0.15 eV from measured ones on average, but the seven deeper than 0.1 eV were 0.4 off and the worst 1.4; formation energies were 0.5 eV off for Schottky and Frenkel pairs, nearly all in halides, and a like calculation of neutral oxygen vacancies was 0.8 eV off; those tests had no larger supercell. This method failed a later check on impurities in Ge, which was that check's only host with a gap under 1 eV. It missed 7 of 21 measured levels, and we allowed at most a fifth. With each missed one put at a band edge, it was off by 24% of the gap on average, and a guess of mid-gap by 23%. That leaves out 9 more, which it hadn't settled or hadn't been run for."}, "caution": "Some of these results are doubtful; see the notes after them.", "values": {"host_band_gap_eV": 0.77, "stable_charges": [1, 0], "further_charges_may_be_stable": true, "transition_levels": [{"charges": "+1/0", "above_valence_band_eV": 0.76, "below_conduction_band_eV": 0.0, "kind": "shallow donor"}], "formation_energy_with_fermi_level_at_valence_band_top_eV": {"+1": 0.39, "0": 1.16, "-1": 2.57}, "formation_energy_with_fermi_level_in_mid_gap_eV": 0.77, "growth_for_these_energies": {"favours_the_defect": "most", "chemical_potentials_from_elements_at_0_K_eV": {"Sb": 0.0, "Ge": 0.0}, "in_equilibrium_with": ["elemental Sb"]}}, "measured": ["Measured on Ge (diamond, Fd-3m): defect level below the conduction band 0.0096 eV (for Sb, donor).", "Measured on Ge (Fd-3m): defect level below the conduction band 9.6 meV, or 0.0096 eV (for Sb, donor ground state).", "Measured on Ge (diamond, Fd-3m): defect level below the conduction band 0.01 eV (for Sb, donor).", "Measured on Ge (Fd-3m): defect level below the conduction band 0.0097 eV (for Sb, 300 K, donor)."], "structure": {"origin_choice": 2, "cell": {"a": 5.673}, "sites": [["Ge", "8a", 0.125, 0.125, 0.125]], "relaxed_in": "r²SCAN", "starting_structure": "a measured one from the Crystallography Open Database"}, "ground_state": {"method": "r²SCAN", "program": "our DFT code", "energy_above_hull_meV_per_atom": 0, "magnetic_order": "none"}, "notes_on_the_results": {"notes": ["Charges from +1 to −1 were calculated, in a supercell of 54 atoms whose images lie 12.0 Å apart. There, at one mean-value k-point, away from Γ, VASP relaxed ten defect structures with PBEsol, and then, with r²SCAN, the best at each charge that the defect held. A relaxation stops, often at its first step in the second functional, once it is predicted to gain under 4 meV more in the first or 8 meV in the second, and that gain is counted. One that runs out of steps may have up to 50 meV left. The size correction (after Kumagai and Oba) uses a static permittivity of 17.5. Across a direct gap of only 0.37 eV that permittivity may be too large, and so the correction too small.", "Aligned by the mean electrostatic potential, HSE06's valence-band top lies 0.12 eV below r²SCAN's, and its conduction-band bottom 0.24 eV above r²SCAN's, whose gap is 0.41 eV with the supercell's settings. Unless it is said below, a deep level stays put while those edges move, so its depth changes by that edge's shift.", "With r²SCAN, VASP also relaxed the states that are stable or nearly so in a larger supercell, of 128 atoms whose images lie 16.0 Å apart, and corrected them likewise. That changed their energies by −0.02 eV at +1. The results include those changes, while the structures and any other state's energy are the first cell's. Counting from the valence-band top, the first cell alone gave (+1/0) shallow, under 0.01 eV from the conduction-band bottom by a hydrogen-like model.", "The level (+1/0) is shallow: no deeper state of its electron was found by a search that began in PBEsol, and a hydrogen-like model with a calculated band mass of 0.048 free-electron masses binds it by under 0.01 eV. No negative state was found to be stable in the gap (though the crossing (+1/−1) lies only 0.32 eV inside the conduction band).", "At a charge of +1, it has 4 Ge at 2.62 Å, where Ge had 4 Ge at 2.46 Å.", "At a charge of −1 it or the atoms near it can rearrange, but the best such structure that was found misses being stable by 0.65 eV where it comes nearest: it has 3 Ge at 2.63 to 2.67 Å, where Ge had 4 Ge at 2.46 Å, and lies 0.5 Å off the site, and one Ge atom has moved 1.4 Å away from the defect's site.", "These energies put the crystal 1 meV per atom above its competing phases of other formulas, which is within the functional's error, so it is taken as level with them, which narrows the chemical potentials' range or fixes them.", "A DX centre isn't ruled out, since the search has missed that deep state of charge −1 in other such donors. With so narrow a gap in r²SCAN the bands are far from parabolic, so the band mass is rough, and so is a shallow level's depth. Only the nearest neighbours are listed, so longer bonds may be left out.", "The remaining notes are on the crystal's structure and ground state.", "In r²SCAN, a gap as narrow as this crystal's is often half the real one, or less."]}, "run_times": {"this_property": ["Our DFT code, r²SCAN single point (2 atoms, 6×6×6 k-mesh): 4 s on 4 vCPUs (Intel Xeon).", "Our DFT code, HSE06 single point with band energies (2 atoms, 7×7×7 k-mesh, bands at 3 k-points): 10 s on 16 vCPUs (AMD EPYC).", "Our DFT code, r²SCAN single point with band energies (2 atoms, 7×7×7 k-mesh, bands at 4 k-points): 5 s on 4 vCPUs (Intel Xeon).", "Our DFT code, r²SCAN DFPT Γ-point phonons, permittivity and Born charges with their ground state (2 atoms, 9×9×9 k-mesh, 9×9×9 k-mesh for the density and further k-points of its own for the field's response): 20 s on 4 vCPUs (Intel Xeon).", "pydefect, finite-size charge corrections, 10 runs: 2 to 3 s each on 4 vCPUs (AMD EPYC), summing to 22 s.", "Its runs, timed or not, include those on the perfect crystal, and any on an element, but not those behind its hull of competing phases."]}}